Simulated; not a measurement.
{"formula": "Ca4Cu2Al3", "space_group": "C2/m", "property": "Bader charges", "method": {"name": "r²SCAN, with Bader's analysis of the density", "program": "our DFT code", "known_error": "In our tests on over 100 crystals, our DFT code's and VASP's mean charges of an element differed by 0.01 e in the median, and by about 0.3 e at most, in perchlorates, where our DFT code's match a calculation with all the electrons."}, "notes": ["Sites are numbered by element in the order of the structure's list, and are given only where an element's atoms differ by 0.05 e or more.", "A Bader charge is not an oxidation state: in a salt it's usually smaller, and in an alloy it also counts how the atoms share the space.", "Our own script averages the atoms' charges, and gives any maximum of the density on a bond between two like atoms of a non-metal or metalloid to those atoms.", "Electrons between the atoms, as in an electride, count as an atom's unless the density has a maximum there."], "values": {"mean_charges_e": {"Ca": 1.22, "Cu": -1.86, "Al": -0.39}, "charges_of_unlike_sites_e": {"Al1": 0.32, "Al2": -0.75}, "mean_basin_volumes_Å3": {"Ca": 17.8, "Cu": 28.1, "Al": 29.7}}, "structure": {"cell": {"a": 15.274, "b": 4.112, "c": 7.253, "beta": 108.12}, "sites": [["Ca", "4i", 0.232, 0, 0.1808], ["Ca", "4i", 0.4167, 0, 0.6209], ["Cu", "4i", 0.4144, 0, 0.058], ["Al", "2a", 0, 0, 0], ["Al", "4i", 0.0907, 0, 0.7362]], "relaxed_in": "r²SCAN", "starting_structure": "a calculated one from the Alexandria database"}, "ground_state": {"method": "r²SCAN", "program": "our DFT code", "energy_above_hull_meV_per_atom": 53, "magnetic_order": "none"}, "run_times": {"this_property": ["Our DFT code, r²SCAN single point with Bader charges (9 atoms, 432 k-points): 11 s on 16 vCPUs (AMD EPYC)."]}}